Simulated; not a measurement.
{"formula": "CaRh3Zn2", "space_group": "P6/mmm", "property": "orbital make-up of the electronic states", "method": {"name": "r²SCAN, with Löwdin's projections of the states", "program": "our DFT code", "known_error": "In our tests on 61 crystals, our DFT code and VASP agreed within 0.05 eV on a centre and 1 point on a share nine times in ten, but another choice of orbitals often changes a share by 10 to 60% of itself, and typically moves a centre by 0.1 eV, or by 0.3 for an early metal's d and 0.7 for a metal's p."}, "notes": ["Our DFT code projects the states on free atoms' orbitals, made orthogonal by Löwdin's method, and our own script averages over energy, so counts and shares are approximate.", "A shell's centre is the mean energy of the middle 80% of its filled states, over all its element's atoms, and its marks are the means around their 10% and 90% points. Its count includes its share of the bonds, so a formally empty shell has one too.", "In our tests against measurement (in arXiv:1505.05245 and arXiv:2007.11150), r²SCAN put the d states of Zn and Cd 1.6 to 3.2 eV too high.", "Energies are from the Fermi level, and states are counted down to −12 eV, or −17 for Zn 3d. A shell may have gaps between its marks, so its centre is a mean and needn't be a level. Weight in a distant band can pull a mark far out, and the centre too.", "Densities of states are of both spins, and are converged to about 5%, except beside narrow peaks and in dips. Those at the Fermi level are averaged over about 0.1 eV, so beside a steep edge they take in its tail.", "The rest of the states lies in shells that aren't named, such as most elements' outer s, or in no orbital, as between the atoms. Most metals' empty p shells aren't projected on, so their neighbours' counts and shares take in part of that weight.", "The empty d shell of Ca is projected on for the shares, and not for the counts.", "The d shell of Ca is wide enough to take in part of the neighbours' states, so its weight at the Fermi level can be too high."], "values": {"filled_shells": {"Rh 4d": {"electrons_per_atom": 8.6, "centre_eV": -1.89, "lower_mark_eV": -4.0, "upper_mark_eV": -0.3}, "Zn 3d": {"electrons_per_atom": 10.0, "centre_eV": -6.95, "lower_mark_eV": -7.2, "upper_mark_eV": -6.4}}, "states_at_the_fermi_level_per_eV_per_atom": 0.83, "mean_states_per_eV_per_atom_in_ranges_from_the_fermi_level": {"−1.5 to 0 eV": 1.35, "−0.3 to 0 eV": 1.66, "0 to 0.3 eV": 0.44, "0 to 1.5 eV": 0.42}, "shares_at_the_fermi_level_percent": {"Rh 4d": 87, "Ca 3d": 2, "Zn 3d": 2, "the rest": 9}, "states_at_the_fermi_level_per_eV_per_atom_of_its_element": {"Ca 3d": 0.093, "Rh 4d": 1.44, "Zn 3d": 0.041}}, "structure": {"cell": {"a": 5.404, "c": 3.984}, "sites": [["Ca", "1a", 0, 0, 0], ["Rh", "3g", 0.5, 0, 0.5], ["Zn", "2c", "1/3", "2/3", 0]], "relaxed_in": "r²SCAN", "starting_structure": "a calculated one from the Open Quantum Materials Database"}, "ground_state": {"method": "r²SCAN", "program": "our DFT code", "energy_above_hull_meV_per_atom": 84, "magnetic_order": "none"}, "notes_on_the_results": {"notes": ["Within 1.5 eV of the Fermi level the density of states, per eV and atom and averaged over about 0.1 eV, is highest (1.82) at −0.25 eV. Within 1.5 eV of the Fermi level it is lowest (0.33) at +0.40 eV."]}, "run_times": {"this_property": ["Our DFT code, r²SCAN single point with density of states, 2 runs (6 atoms, 576 k-points, 3,332-point k-mesh for the density of states): 23 s each on 4 vCPUs (Intel Xeon).", "Of these, the runs added for the analysis of the shells (methods run: r²SCAN) used 92 vCPU-seconds.", "Of these, the runs added for the analysis of the Fermi level (methods run: r²SCAN) used 92 vCPU-seconds.", "A calculation may also rest on runs that weren't added for it."]}}